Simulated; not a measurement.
{"formula": "Ba2InO3F", "space_group": "P4/nmm", "property": "point defect", "of": {"defect": "O vacancy", "site": ["O", "4f", 0.75, 0.25, 0.2591]}, "method": {"name": "r²SCAN supercell at one k-point, searched from several starting structures in PBEsol, corrected for its size, and set against HSE06's band edges", "program": "VASP 6.6.1, with our DFT code for the band edges and the permittivity, and pydefect 0.10.1 for the correction", "known_error": "Seven anion vacancies' levels were 0.6 eV from measured ones on average; formation energies were 0.5 eV off for Schottky and Frenkel pairs, nearly all in halides, and a like calculation of neutral oxygen vacancies was 0.8 eV off."}, "notes": ["The remaining notes are on the crystal's structure and ground state.", "The gap in r²SCAN is typically 20 to 30% too narrow, by our tests."], "caution": "Some of these results are doubtful; see the notes after them.", "structure": {"origin_choice": 2, "cell": {"a": 4.178, "c": 13.923}, "sites": [["Ba", "2c", 0.25, 0.25, 0.1021], ["Ba", "2c", 0.25, 0.25, 0.3801], ["In", "2c", 0.25, 0.25, 0.7663], ["O", "2c", 0.25, 0.25, 0.9179], ["O", "4f", 0.75, 0.25, 0.2591], ["F", "2c", 0.25, 0.25, 0.5743]], "relaxed_in": "r²SCAN", "starting_structure": "a calculated one from the Materials Project"}, "values": {"host_band_gap_eV": 3.62, "stable_charges": [2, 1, 0], "further_charges_may_be_stable": true, "transition_levels": [{"charges": "+2/+1", "above_valence_band_eV": 1.85, "below_conduction_band_eV": 1.77}, {"charges": "+1/0", "above_valence_band_eV": 2.06, "below_conduction_band_eV": 1.57}], "formation_energy_with_fermi_level_at_valence_band_top_eV": {"+2": -2.78, "+1": -0.92, "0": 1.13}, "formation_energy_with_fermi_level_in_mid_gap_eV": 0.85, "growth_for_these_energies": {"favours_the_defect": "most", "chemical_potentials_from_elements_at_0_K_eV": {"O": -3.35}, "in_equilibrium_with": ["solid BaF₂ from the Materials Project", "solid BaIn₄ from the Materials Project", "solid BaO from the Materials Project"]}, "opposite_growth": {"chemical_potentials_from_elements_at_0_K_eV": {"O": -1.1}, "in_equilibrium_with": ["O₂ gas at 1000 K and 1 bar"], "adds_to_formation_energy_eV": 2.26}, "unpaired_electrons": {"+2": 0, "+1": 1, "0": 0}, "capture_of_a_carrier": {"charge_before": 1, "captures": "hole", "zero_phonon_line_eV": 1.85, "relaxation_energy_eV": 1.04, "mean_phonon_energy_meV": 42, "huang_rhys_factor": 24.5, "classical_barrier_to_nonradiative_capture_eV": 0.16, "emission_peak_if_radiative_eV": 0.81, "emission_width_at_300_K_eV": 0.6}}, "ground_state": {"method": "r²SCAN", "program": "our DFT code", "energy_above_hull_meV_per_atom": 0, "magnetic_order": "none"}, "notes_on_the_results": {"notes": ["Charges from +2 to 0 were calculated, in a supercell of 112 atoms whose images lie 11.8 Å apart. There, at one mean-value k-point, away from Γ, VASP relaxed eight defect structures with PBEsol, and then, with r²SCAN, the best at each charge that the defect held. A relaxation stops, often at its first step in the second functional, once it is predicted to gain under 4 meV more in the first or 8 meV in the second, and that gain is counted. One that runs out of steps may have up to 50 meV left. The size correction (after Kumagai and Oba) uses a static permittivity of 15 to 23 by axis. Of two sites it is on the one that is lowest at a charge of +2, by 0.09 eV in PBEsol. Its other charges were started only there, and on another site its levels may differ.", "Aligned by the mean electrostatic potential, HSE06's valence-band top lies 0.61 eV below r²SCAN's, and its conduction-band bottom 0.21 eV above r²SCAN's, whose gap is 2.80 eV with the supercell's settings. Unless it is said below, a deep level stays put while those edges move, so its depth changes by that edge's shift.", "At a charge of +2, its 2 nearest In (at first 2.12 Å away) move about 0.1 Å outwards. At a charge of +1, with one unpaired electron and 73% of the atoms' spin on two In and six O, its 2 nearest In (at first 2.12 Å away) move about 0.05 Å inwards. At a charge of 0, its 2 nearest In (at first 2.12 Å away) move about 0.25 Å inwards.", "At a charge of +1 the defect can capture a hole from the valence-band top, which frees 1.85 eV. The atoms then move, by 4.3 amu^½ Å in mass-weighted distance, and give 1.04 eV to phonons, so the emission peaks at 0.81 eV. Of that relaxation, 0.30 eV is the correction for the cell's size, mostly for the ions' polarisation beyond it. The motion and its forces are only those within the cell. By the forces that set off that motion, the phonons' mean energy is 42 meV, and so the Huang–Rhys factor is 24. That makes the band 0.49 eV wide at half its height in the cold, and 0.60 eV at 300 K. The two states' parabolas cross 0.16 eV up, which is the classical barrier to capture without light. Any error in HSE06's gap passes into these energies. Stiff modes rule the phonons' mean energy, so the Huang–Rhys factor is a lower bound. In our tests in GaN, this method's emission peaks were 0.15 to 0.9 eV too low.", "No run was made at a negative charge, since the search stops where PBEsol shows no level of the defect's own for more electrons, so such a state isn't ruled out.", "F₂ and O₂ are taken as no richer than at 1000 K and 1 bar, and all else is at 0 K. With the Fermi level less than 1.39 eV above the valence-band top its energy is below zero, so it would form until it had pushed the Fermi level back.", "The charge +1 is stable by only 0.10 eV, which is within this method's error, so it may not be stable at all. HSE06 often makes so wide a gap too narrow, by a few tenths of an eV or, in the widest, by over 2 eV, so levels may lie further from one edge or both than is given, and one just inside the true gap may be missed. The edges' error also passes into the formation energies of charged states, and of those with a shallow or localised carrier."]}, "run_times": {"this_property": ["Our DFT code, r²SCAN single point (14 atoms, 36 k-points): 6 s on 4 vCPUs (AMD EPYC).", "Our DFT code, HSE06 single point with band energies (14 atoms, 36 k-points, bands at 1 k-point): 43 s on 16 vCPUs (AMD EPYC).", "Our DFT code, r²SCAN single point with band energies (14 atoms, 147 k-points, bands at 4 k-points): 11 s on 4 vCPUs (AMD EPYC).", "Our DFT code, r²SCAN DFPT Γ-point phonons, permittivity and Born charges with their ground state (14 atoms, 36 k-points, further k-points of its own for the field's response): 23 s on 16 vCPUs (AMD EPYC).", "pydefect, finite-size charge corrections, 9 runs: 2 to 4 s each on 4 vCPUs, summing to 24 s.", "Its runs, timed or not, include those on the perfect crystal, and any on an element, but not those behind its hull of competing phases."]}}